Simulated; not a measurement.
{"material": "amorphous SiO₂/largely crystalline HfO₂ with an oxide layer of 75% Lu and 25% Gd", "family": "dipole layers between amorphous silica and largely crystalline hafnia", "design": {"dopant": "Lu", "codopant": "Gd", "share": 25}, "added_cations_1e14_per_cm2": {"Gd": 1.81, "Lu": 5.44}, "method": "Learned potentials made this structure. NEP89 quenched the two films, and PET-MAD relaxed them, and then, with every mass set to 25 u, melted the middle of the stack at 5000 K, held it at 3200 K for 4.5 ps, cooled it to 1400 K in 9 ps and then to 100 K, and relaxed it. r²SCAN in VASP at 420 eV (PAW, Γ point, dipole correction) then relaxed it for up to 12 steps, towards 0.12 eV/Å. Atoms tagged 0 stayed where the potentials put them, and those tagged 2 moved as one body. A threshold shift is the vacuum step of a blank, which is the same stack with a layer of HfO₂, less this stack's. The learned potential is poor for open 4f shells, so it melted Y in place of Gd, and only the DFT relaxation tells the two apart. There Gd is trivalent, with its 4f electrons held in the core, so their levels are left out of the gap. Our DFT code has no PAW file of Eu, Gd or Yb with 4f in the core, so VASP calculated these cells. The undoped ones are our DFT code's.", "check_against_measurements": "This method missed its check: for six elements, differences between mean shifts were 0.32 V off, where 0.25 was allowed and predicting no change gives 0.44. That supports a large change's direction, and not its size. The other quantities are unchecked. Measured with Gd alone, in other stacks: about −0.35 V from a cap of unknown dose, though +0.11 V without the gate's silicon overlayer (Caraveo-Frescas et al., Applied Physics Letters, 2012). No measured shift was compared for Lu.", "limits": "There is no silicon channel, gate metal or fixed charge, and the layer was put at the interface by hand. The potentials have no explicit long-range electrostatics. PET-MAD's energies favour large dipoles more than r²SCAN's do, so it probably exaggerates differences between layers. The slab's free faces can set its gap. The melt's height is fixed by an assumed volume for each oxide, which the added thickness mostly repeats.", "note": "This is one small glass. Its step scatters from glass to glass by 0.6 to 1.2 V, depending on the layer, so only the mean of many is a prediction. A state's shares are of its weight inside VASP's PAW spheres, and another division would give other shares.", "zero_of_the_shifts": "The blank only adds HfO₂ to HfO₂, which should shift nothing, yet its vacuum step lies 0.26 ± 0.05 V from that of the stack with no layer, for an unknown cause. So the zero of these shifts is unsure by about that much, and those from the blank were mostly more negative than the measured ones.", "threshold_shift_of_all_cells_V": {"mean": -0.373, "standard_error": 0.072, "cells": 128, "mean_from_the_stack_with_no_layer": -0.108}, "r2SCAN": {"vacuum_step_hafnia_less_silica_eV": -0.532, "slab_gap_eV": 4.345, "highest_filled_state_shares": {"Si": 0.0, "O": 0.95, "Hf": 0.05, "Lu": 0.0, "Gd": 0.0}, "lowest_empty_state_shares": {"Si": 0.05, "O": 0.26, "Hf": 0.4, "Lu": 0.15, "Gd": 0.14}, "threshold_shift_V": -0.941, "largest_force_left_eV_per_angstrom": 0.321, "dopants": {"Gd": {"effective_coordination_number": 4.71, "oxygen_bond_angstrom": 2.296, "share_of_its_oxygens_on_Si": 0.91, "share_of_its_oxygens_on_Hf": 0.0}, "Lu": {"effective_coordination_number": 5.06, "oxygen_bond_angstrom": 2.195, "share_of_its_oxygens_on_Si": 0.3, "share_of_its_oxygens_on_Hf": 0.65}}, "Si_O_Si_bridges": 41, "oxygens_on_one_Si": 14, "O_O_bonds": 0}, "structure_from_the_learned_potentials": {"cell_angstrom": [10.5, 10.5, 29.0], "elements": "Si Si O O O O O Si O O Si O O O Si O O O Si O O Si Si O O O O Si O O O O Si O Si O Si O Si O O O O O Si O Si Si Si O O Si Si O O O O O O Si O O O O O Si O Si Si O Si O O O O Hf O Hf Hf Hf O O O O O O Hf Hf Hf O O O Hf Hf Hf O O O O O Hf O O O O Hf Hf O O Hf O Hf O O O Hf Hf O O O Hf Hf O O Hf O Hf Hf O Hf O Hf O O O O O O O O O O O O Lu O O O Lu Lu O Lu Lu Lu O O O O O O Gd O Gd O", "tags": "00011101010000001100100100011011000111101101111110000000010110110001011022212212211211211212211211212222111122221212121212111122212211111111222211111111111111111111", "positions_angstrom": [[7.484, 8.54, 6.146], [7.099, 0.85, 6.134], [1.597, 6.34, 5.803], [6.241, 2.42, 11.754], [6.38, 7.146, 11.153], [7.798, 0.24, 11.94], [4.735, 9.194, 8.812], [4.539, 9.86, 13.419], [6.748, 2.186, 5.268], [0.535, 10.262, 14.983], [2.865, 2.581, 6.271], [6.34, 3.605, 7.378], [8.898, 7.745, 6.192], [1.711, 3.65, 5.834], [1.023, 4.974, 6.445], [5.766, 0.5, 7.034], [0.483, 8.628, 11.692], [7.585, 4.817, 12.042], [5.43, 6.338, 5.909], [4.28, 2.982, 5.63], [9.815, 2.544, 11.284], [6.027, 9.98, 8.284], [9.657, 0.68, 7.964], [9.754, 4.537, 9.614], [5.428, 6.012, 7.524], [2.886, 7.628, 7.76], [1.308, 4.886, 8.047], [1.658, 7.68, 11.218], [1.003, 6.391, 10.443], [9.919, 5.189, 6.253], [6.431, 0.321, 9.701], [0.053, 3.91, 15.622], [6.574, 5.019, 8.161], [10.076, 2.051, 8.759], [5.82, 3.424, 5.837], [1.545, 3.206, 9.99], [6.398, 0.782, 11.342], [0.779, 3.651, 13.194], [1.394, 3.679, 14.73], [6.456, 7.503, 5.479], [4.972, 4.829, 12.431], [8.826, 6.706, 10.43], [7.07, 8.876, 7.694], [2.72, 8.43, 10.161], [7.406, 5.96, 10.898], [6.554, 5.043, 9.762], [10.412, 2.345, 12.752], [6.323, 3.856, 12.59], [1.64, 0.643, 14.238], [3.097, 2.569, 7.87], [2.08, 8.963, 5.674], [1.762, 10.338, 6.504], [2.645, 7.499, 6.155], [8.332, 1.097, 7.154], [2.472, 10.2, 7.948], [7.482, 9.965, 5.334], [10.321, 6.966, 8.204], [5.075, 0.033, 12.017], [4.007, 6.961, 5.466], [10.181, 6.098, 9.615], [6.709, 3.699, 14.185], [2.395, 1.121, 5.75], [9.202, 2.094, 13.831], [3.637, 4.728, 9.414], [0.201, 0.15, 6.834], [9.241, 6.435, 7.082], [7.943, 5.784, 7.774], [10.433, 3.08, 9.9], [3.154, 8.936, 8.682], [3.066, 10.427, 13.866], [2.467, 3.85, 8.814], [5.884, 4.93, 5.181], [5.661, 4.178, 21.802], [5.663, 7.678, 21.796], [8.188, 0.684, 21.996], [0.197, 7.674, 19.59], [8.185, 7.683, 21.993], [4.404, 0.678, 23.379], [5.43, 0.643, 19.667], [9.654, 4.18, 23.391], [2.934, 7.675, 21.986], [8.222, 8.553, 13.498], [2.55, 4.775, 14.871], [0.414, 0.691, 21.798], [4.345, 2.46, 19.436], [1.644, 5.969, 20.13], [4.406, 4.176, 23.385], [8.021, 2.418, 18.44], [8.634, 3.635, 15.197], [5.694, 2.43, 23.759], [9.449, 1.088, 18.485], [0.41, 4.178, 21.808], [9.654, 7.681, 23.38], [8.21, 5.914, 18.404], [0.459, 4.284, 19.65], [3.255, 2.424, 23.814], [1.676, 7.705, 18.141], [7.739, 9.717, 16.038], [0.446, 9.433, 23.742], [9.694, 9.4, 19.76], [1.823, 9.429, 22.275], [0.412, 7.677, 21.798], [2.938, 0.681, 21.989], [3.256, 9.426, 23.8], [9.398, 7.502, 17.976], [0.467, 0.57, 19.644], [5.394, 4.232, 19.688], [9.333, 3.941, 18.499], [8.505, 5.936, 23.813], [9.658, 0.682, 23.383], [5.665, 0.688, 21.8], [1.818, 2.428, 22.288], [6.729, 4.167, 18.166], [5.694, 9.429, 23.747], [6.876, 2.454, 20.159], [7.07, 5.931, 22.285], [5.807, 4.483, 16.278], [8.186, 4.181, 22.005], [4.826, 2.692, 16.198], [3.256, 5.931, 23.811], [5.551, 7.687, 19.642], [7.073, 9.433, 22.283], [1.837, 4.276, 18.163], [6.823, 0.706, 18.224], [2.952, 9.386, 18.468], [1.207, 2.445, 20.158], [4.403, 7.676, 23.375], [1.818, 5.925, 22.287], [8.507, 9.432, 23.811], [2.936, 6.055, 18.485], [0.445, 5.933, 23.759], [7.07, 2.432, 22.29], [4.297, 9.469, 19.954], [1.827, 0.618, 18.146], [4.168, 7.718, 18.083], [1.952, 2.108, 15.052], [4.291, 5.941, 19.99], [6.862, 5.892, 20.102], [7.879, 5.184, 16.25], [4.345, 0.317, 17.709], [8.506, 2.431, 23.819], [5.694, 5.93, 23.751], [0.446, 2.428, 23.762], [2.935, 4.177, 22.002], [3.842, 6.106, 13.856], [6.806, 9.398, 20.092], [7.74, 2.352, 16.372], [2.765, 6.894, 12.133], [3.125, 2.448, 17.628], [8.17, 9.341, 18.239], [9.627, 5.939, 19.908], [8.989, 10.284, 14.389], [5.931, 0.873, 16.281], [6.624, 8.173, 14.764], [4.672, 8.23, 13.539], [9.414, 10.071, 9.126], [1.679, 9.387, 20.129], [6.862, 7.513, 18.113], [5.645, 10.225, 14.562], [4.356, 4.744, 17.73], [4.395, 6.246, 10.637], [0.915, 1.072, 12.811], [8.945, 9.106, 11.024], [5.426, 6.175, 15.269]]}, "structure_after_r2SCAN": {"cell_angstrom": [10.5, 10.5, 29.0], "elements": "Si Si O O O O O Si O O Si O O O Si O O O Si O O Si Si O O O O Si O O O O Si O Si O Si O Si O O O O O Si O Si Si Si O O Si Si O O O O O O Si O O O O O Si O Si Si O Si O O O O Hf O Hf Hf Hf O O O O O O Hf Hf Hf O O O Hf Hf Hf O O O O O Hf O O O O Hf Hf O O Hf O Hf O O O Hf Hf O O O Hf Hf O O Hf O Hf Hf O Hf O Hf O O O O O O O O O O O O Lu O O O Lu Lu O Lu Lu Lu O O O O O O Gd O Gd O", "tags": "00011101010000001100100100011011000111101101111110000000010110110001011022212212211211211212211211212222111122221212121212111122212211111111222211111111111111111111", "positions_angstrom": [[7.484, 8.54, 6.146], [7.099, 0.85, 6.134], [1.597, 6.34, 5.803], [6.323, 2.466, 11.625], [6.502, 7.246, 11.004], [7.884, 0.288, 11.889], [4.735, 9.194, 8.812], [4.705, 9.813, 13.321], [6.748, 2.186, 5.268], [0.716, 10.28, 14.85], [2.865, 2.581, 6.271], [6.34, 3.605, 7.378], [8.898, 7.745, 6.192], [1.711, 3.65, 5.834], [1.023, 4.974, 6.445], [5.766, 0.5, 7.034], [0.488, 8.607, 11.697], [7.686, 4.868, 11.968], [5.43, 6.338, 5.909], [4.28, 2.982, 5.63], [9.899, 2.546, 11.262], [6.027, 9.98, 8.284], [9.657, 0.68, 7.964], [9.792, 4.529, 9.583], [5.428, 6.012, 7.524], [2.886, 7.628, 7.76], [1.308, 4.886, 8.047], [1.679, 7.675, 11.229], [1.068, 6.385, 10.418], [9.919, 5.189, 6.253], [6.48, 0.328, 9.655], [0.279, 3.932, 15.474], [6.574, 5.019, 8.161], [10.076, 2.051, 8.759], [5.82, 3.424, 5.837], [1.588, 3.208, 9.973], [6.489, 0.823, 11.281], [0.981, 3.65, 13.067], [1.621, 3.678, 14.598], [6.456, 7.503, 5.479], [5.083, 4.88, 12.307], [8.907, 6.685, 10.389], [7.07, 8.876, 7.694], [2.731, 8.438, 10.16], [7.473, 5.994, 10.828], [6.563, 5.055, 9.756], [10.637, 2.319, 12.654], [6.416, 3.891, 12.467], [1.845, 0.639, 14.121], [3.097, 2.569, 7.87], [2.08, 8.963, 5.674], [1.762, 10.338, 6.504], [2.645, 7.499, 6.155], [8.332, 1.097, 7.154], [2.472, 10.2, 7.948], [7.482, 9.965, 5.334], [10.321, 6.966, 8.204], [5.176, 0.068, 11.945], [4.007, 6.961, 5.466], [10.252, 6.076, 9.591], [6.865, 3.692, 14.03], [2.395, 1.121, 5.75], [9.454, 2.039, 13.751], [3.67, 4.771, 9.362], [0.201, 0.15, 6.834], [9.241, 6.435, 7.082], [7.943, 5.784, 7.774], [10.476, 3.082, 9.871], [3.154, 8.936, 8.682], [3.242, 10.362, 13.802], [2.502, 3.864, 8.806], [5.884, 4.93, 5.181], [5.963, 4.226, 21.448], [5.965, 7.726, 21.441], [8.49, 0.733, 21.642], [0.514, 7.723, 19.243], [8.487, 7.731, 21.639], [4.706, 0.726, 23.025], [5.731, 0.686, 19.345], [9.956, 4.228, 23.037], [3.236, 7.723, 21.632], [8.352, 8.541, 13.355], [2.788, 4.759, 14.73], [0.716, 0.739, 21.444], [4.67, 2.5, 19.122], [1.949, 6.014, 19.79], [4.708, 4.224, 23.03], [8.326, 2.483, 18.15], [8.891, 3.71, 14.948], [5.996, 2.478, 23.405], [9.767, 1.183, 18.208], [0.712, 4.226, 21.454], [9.956, 7.729, 23.026], [8.517, 5.971, 18.086], [0.767, 4.333, 19.312], [3.557, 2.472, 23.46], [1.996, 7.743, 17.812], [7.989, 9.765, 15.809], [0.748, 9.481, 23.388], [10.035, 9.456, 19.404], [2.124, 9.477, 21.921], [0.714, 7.725, 21.443], [3.24, 0.729, 21.634], [3.557, 9.474, 23.446], [9.695, 7.566, 17.656], [0.795, 0.624, 19.306], [5.693, 4.288, 19.367], [9.629, 4.003, 18.196], [8.806, 5.984, 23.458], [9.96, 0.73, 23.028], [5.967, 0.736, 21.446], [2.12, 2.476, 21.934], [7.043, 4.222, 17.871], [5.996, 9.477, 23.392], [7.181, 2.517, 19.841], [7.372, 5.979, 21.93], [6.095, 4.477, 16.02], [8.488, 4.23, 21.651], [5.091, 2.702, 15.972], [3.558, 5.979, 23.456], [5.859, 7.732, 19.298], [7.375, 9.481, 21.929], [2.154, 4.32, 17.852], [7.149, 0.766, 17.94], [3.273, 9.422, 18.152], [1.533, 2.495, 19.808], [4.705, 7.724, 23.02], [2.12, 5.974, 21.933], [8.809, 9.48, 23.457], [3.249, 6.094, 18.177], [0.747, 5.981, 23.404], [7.372, 2.48, 21.936], [4.616, 9.498, 19.628], [2.159, 0.655, 17.826], [4.478, 7.758, 17.748], [2.182, 2.109, 14.907], [4.599, 6.005, 19.669], [7.169, 5.959, 19.76], [8.162, 5.26, 15.941], [4.671, 0.357, 17.43], [8.808, 2.479, 23.464], [5.996, 5.978, 23.397], [0.748, 2.476, 23.407], [3.237, 4.225, 21.648], [4.018, 6.146, 13.759], [7.121, 9.43, 19.754], [7.979, 2.452, 16.116], [2.814, 6.904, 12.116], [3.422, 2.475, 17.367], [8.469, 9.392, 17.961], [9.948, 5.999, 19.561], [9.211, 10.259, 14.197], [6.232, 0.935, 16.038], [6.827, 8.161, 14.688], [4.865, 8.188, 13.375], [9.422, 10.059, 9.1], [2.0, 9.432, 19.787], [7.16, 7.57, 17.75], [5.812, 10.155, 14.459], [4.665, 4.772, 17.463], [4.444, 6.374, 10.529], [1.17, 1.075, 12.667], [8.902, 9.024, 10.98], [5.657, 6.178, 15.067]]}, "run_times": ["melt and quench of 2 cells with the learned potential PET-MAD, 64 runs (164 atoms): 4,223 to 5,994 s each on 4 vCPUs (AMD EPYC).", "r²SCAN relaxation in VASP, 128 runs (164 atoms): 2,207 to 19,687 s each on 16 vCPUs (AMD EPYC, Intel Xeon).", "HSE06 single point in VASP, 4 runs (164 atoms): 1,446 to 2,193 s each on 16 vCPUs (AMD EPYC)."]}